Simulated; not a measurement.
{"formula": "RbNaBr2", "space_group": "R-3m", "property": "band gap", "method": {"name": "HSE06, without phonons or spin–orbit coupling, but for the values that name the coupling", "program": "dft"}, "notes": ["The change that spin–orbit coupling makes to the gap is from HSE06 made self-consistent with it."], "caution": "The crystal's structure or ground state is in some doubt; see the notes after the results.", "structure": {"cell": {"a": 4.45, "c": 22.591}, "sites": [["Rb", "3a", 0, 0, 0], ["Na", "3b", 0, 0, 0.5], ["Br", "6c", 0, 0, 0.2372]], "relaxed_in": "r²SCAN+rVV10", "starting_structure": "a calculated one from the Alexandria database"}, "values": {"band_gap_eV": 5.36, "gap_type": "direct", "valence_top_at": "Γ", "conduction_bottom_at": "Γ", "least_direct_gap_eV": 5.36, "band_gap_with_spin_orbit_eV": 5.19, "least_direct_gap_with_spin_orbit_eV": 5.19}, "ground_state": {"method": "r²SCAN+rVV10", "program": "dft", "energy_above_hull_meV_per_atom": 29, "band_gap_eV": 4.75, "magnetic_order": "none"}, "notes_on_the_results": {"notes": ["The remaining notes are on the crystal's structure and ground state.", "Learned potentials relaxed some other structures of this formula and put them higher, and DFT didn't calculate them, so one may still be lower."], "on_the_method": {"known_error": "In our tests on ten ionic halides to which it gave 4 to 6 eV, HSE06 was 1.1 to 2.6 eV narrower than the measured band gap."}}, "run_times": {"this_property": ["HSE06 single point with band energies (4 atoms, 49 k-points, bands at 3 k-points): 5 s on 16 vCPUs (AMD EPYC).", "r²SCAN+SOC single point with band energies (4 atoms, 49 k-points, with a search for the band edges over many further k-points): 3 s on 16 vCPUs (AMD EPYC).", "HSE06+SOC single point (4 atoms, 49 k-points): 19 s on 16 vCPUs (Intel Xeon).", "r²SCAN single point, 2 runs (4 atoms): 5 s (75 k-points) and 6 s (338 k-points) on 4 vCPUs (Intel Xeon).", "r²SCAN single point with band energies, 2 runs (4 atoms, 75 k-points): 4 s (bands at 3 k-points) and 7 s (bands at 68 k-points) on 4 vCPUs (Intel Xeon).", "Together these used 8.7 vCPU-minutes."]}}